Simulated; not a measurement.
{"formula": "Ti6Ge5", "space_group": "Ibam", "property": "orbital make-up of the electronic states", "method": {"name": "r²SCAN, with Löwdin's projections of the states", "program": "our DFT code", "known_error": "In our tests on 61 crystals, our DFT code and VASP agreed within 0.05 eV on a centre and 1 point on a share nine times in ten, but another choice of orbitals often changes a share by 10 to 60% of itself, and typically moves a centre by 0.1 eV, or by 0.3 for an early metal's d and 0.7 for a metal's p."}, "notes": ["Our DFT code projects the states on free atoms' orbitals, made orthogonal by Löwdin's method, and our own script averages over energy, so counts and shares are approximate.", "A shell's centre is the mean energy of the middle 80% of its filled states, over all its element's atoms, and its marks are the means around their 10% and 90% points. Its count includes its share of the bonds, so a formally empty shell has one too.", "Energies are from the Fermi level, and states are counted down to −17 eV. A shell may have gaps between its marks, so its centre is a mean and needn't be a level. Weight in a distant band can pull a mark far out, and the centre too.", "Densities of states are of both spins, and are converged to about 5%, except beside narrow peaks and in dips. Those at the Fermi level are averaged over about 0.1 eV, so beside a steep edge they take in its tail.", "The rest of the states lies in shells that aren't named, such as most elements' outer s, or in no orbital, as between the atoms. Most metals' empty p shells aren't projected on, so their neighbours' counts and shares take in part of that weight."], "structure": {"cell": {"a": 7.932, "b": 16.881, "c": 5.21}, "sites": [["Ti", "8g", 0, 0.3087, 0.25], ["Ti", "8j", 0.1132, 0.142, 0], ["Ti", "8j", 0.242, 0.4372, 0], ["Ge", "4a", 0, 0, 0.25], ["Ge", "8j", 0.0974, 0.5678, 0], ["Ge", "8j", 0.2005, 0.7892, 0]], "relaxed_in": "r²SCAN", "starting_structure": "a measured one from the Crystallography Open Database"}, "values": {"filled_shells": {"Ti 3d": {"electrons_per_atom": 3.0, "centre_eV": -1.78, "lower_mark_eV": -5.2, "upper_mark_eV": -0.3}, "Ge 4s": {"electrons_per_atom": 1.4, "centre_eV": -9.06, "lower_mark_eV": -11.0, "upper_mark_eV": -5.5}, "Ge 4p": {"electrons_per_atom": 3.1, "centre_eV": -3.19, "lower_mark_eV": -6.4, "upper_mark_eV": -1.4}}, "states_at_the_fermi_level_per_eV_per_atom": 0.85, "mean_states_per_eV_per_atom_in_ranges_from_the_fermi_level": {"−1.5 to 0 eV": 0.64, "−0.3 to 0 eV": 0.67, "0 to 0.3 eV": 0.71, "0 to 1.5 eV": 0.79}, "shares_at_the_fermi_level_percent": {"Ti 3d": 88, "Ge 4p": 6, "Ge 4s": 1, "the rest": 5}, "states_at_the_fermi_level_per_eV_per_atom_of_its_element": {"Ti 3d": 1.38, "Ge 4s": 0.012, "Ge 4p": 0.11}}, "ground_state": {"method": "r²SCAN", "program": "our DFT code", "energy_above_hull_meV_per_atom": 15, "magnetic_order": "none"}, "notes_on_the_results": {"notes": ["Within 1.5 eV of the Fermi level the density of states, per eV and atom and averaged over about 0.1 eV, is highest (1.19) at +1.40 eV. Within 1.5 eV of the Fermi level it is lowest (0.45) at −0.80 eV."]}, "run_times": {"this_property": ["Our DFT code, r²SCAN single point with density of states (22 atoms, 7×7×7 k-mesh, 13×13×13 k-mesh for the density of states): 80 s on 16 vCPUs (AMD EPYC)."]}}